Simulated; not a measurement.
{"formula": "La2O2Te", "space_group": "I4/mmm", "property": "an insulator's gap by self-consistent GW, with excitons in the screening", "method": {"name": "QSGW with the vertex, starting from the crystal as relaxed in r²SCAN", "program": "VASP 6.6.1; our DFT code", "as_run": ["QSGW with the vertex, by VASP on top of our DFT code's G₀W₀, on the structure that r²SCAN relaxed in our DFT code, without spin–orbit coupling or phonons. Starting from HSE06, the levels and orbitals are iterated in both G and the screening, first plainly and then with the attraction between electrons and holes in the screening."], "by_quantity": ["band gap, least direct gap: QSGW with the vertex"], "in_general": "Quasiparticle self-consistent GW, with a vertex that adds the attraction between electrons and holes to its screening, and so removes most of plain QSGW's excess. A like method missed measured gaps by 0.3 eV on average over 101 crystals (Großmann and colleagues, 2025). Spin–orbit coupling and phonons, which both narrow gaps, are left out. Our DFT code calculates the first step and VASP the further cycles. Our own scripts extrapolate the first step in plane waves and k-points, add the cycles' change, corrected for their coarse mesh, and interpolate onto denser bands.", "caveats": ["The vertex's step is from 18 k-points, with 18 filled bands and 30 empty ones. The numerical error is about ±0.25 eV, its largest part from the vertex's bands and cycles."]}, "notes": ["QSGW with the vertex, by VASP on top of our DFT code's G₀W₀, on the structure that r²SCAN relaxed in our DFT code, without spin–orbit coupling or phonons. Starting from HSE06, the levels and orbitals are iterated in both G and the screening, first plainly and then with the attraction between electrons and holes in the screening.", "The attraction between electrons and holes makes the electrons screen more strongly, and that is what narrows the gap."], "values": {"band_gap_by_QSGW_with_the_vertex_in_eV": 3.28, "least_direct_gap_by_QSGW_with_the_vertex_in_eV": 3.77}, "structure": {"cell": {"a": 4.131, "c": 13.159}, "sites": [["La", "4e", 0, 0, 0.3409], ["O", "4d", 0, 0.5, 0.25], ["Te", "2a", 0, 0, 0]], "relaxed_in": "r²SCAN", "starting_structure": "a measured one from the Crystallography Open Database"}, "notes_on_the_results": {"notes": ["Band gap by QSGW with the vertex: 3.28 eV, indirect, from a point near k = (0.34, 0, 0) to a point near k = (0.4, 0.4, 1). The least direct gap is 3.77 eV, at Γ. In r²SCAN the conduction-band bottom lies elsewhere, at the zone-boundary point k = (0, 0, 1). Here k is in the reciprocal axes of the conventional cell.", "Between the two edge states HSE06 gives a gap of 2.77 eV, one step of GW from it gives 3.40, QSGW gives 3.56 and QSGW with the vertex gives 3.28.", "Spin–orbit coupling narrows r²SCAN's gap by 0.19 eV, which isn't included."], "on_the_method": {"uncertainty_of_the_calculation": {"band gap": "0.25 eV"}}}, "run_times": {"this_calculation": ["Our DFT code, G₀W₀@HSE06 quasiparticle energies with their ground state, 2 runs (5 atoms, 280 bands, 100 eV screening cutoff): 26 s (32 k-points) and 52 s (72 k-points) on 4 vCPUs (AMD EPYC).", "Our DFT code, G₀W₀@HSE06 quasiparticle energies with their ground state (5 atoms, 144 k-points, 280 bands, 100 eV screening cutoff): 40 s on 16 vCPUs (Intel Xeon).", "Our DFT code, G₀W₀@r²SCAN quasiparticle energies with their ground state, 4 runs (5 atoms, 2×2×2 k-mesh): from 19 s (280 bands, 100 eV screening cutoff) to 2.4 min (1,094 bands, 260 eV screening cutoff) on 4 vCPUs (Intel Xeon), summing to 4.3 min.", "Our DFT code, r²SCAN single point with band energies, 2 runs (5 atoms, 100 k-points): 7 s (bands at 9 k-points) and 13 s (bands at 10 k-points) on 4 vCPUs (Intel Xeon).", "Our DFT code, r²SCAN+SOC single point with band energies (5 atoms, 100 k-points, with a search for the band edges over many further k-points): 7 s on 16 vCPUs (Intel Xeon)."]}}